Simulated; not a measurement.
{"formula": "Ca3Fe2W2O12", "space_group": "Pm", "property": "infrared spectrum", "method": {"name": "r²SCAN+U (U = 2.5 eV on Fe and 3 eV on W), from the harmonic vibrations at Γ and the Born charges, with those charges from Berry phases, and with the electronic permittivity in HSE06", "program": "dft", "known_error": "In our tests of r²SCAN on 200 measured infrared and Raman lines of 41 crystals, half of the frequencies were within 1.6% and nine in ten within 7%, soft ones worst, but no intensity was compared with a measurement; none of those tests was on a magnet."}, "notes": ["In our tests HSE06's electronic permittivity was 5% below the measured one in MnO, and 7 to 25% below PBEsol+U's in four oxides.", "By symmetry, the optical modes are 32A′ + 22A″, seen in both Raman and infrared spectra.", "Only a few kinds of bond are examined in naming a mode's motion, so it may also stretch others.", "The lines are at their harmonic, transverse frequencies, and a negative one is imaginary. Stability away from Γ wasn't calculated. Intensities are areas, averaged over directions and for a mole of the formula as it's written. A relative one has the largest as 100. Brackets give the direction of the field that is absorbed. Only the main shares of the kinetic energy are given.", "The values leave out spin–orbit coupling.", "The remaining notes are on the crystal's structure and ground state.", "In our tests on oxides, the gap in r²SCAN with a U missed measured ones by 0.5 eV on average, and was about as often too wide as too narrow.", "r²SCAN+U can choose the wrong magnetic order, or give one to a crystal that really has none."], "caution": "Some of these results are doubtful; see the notes after them.", "values": {"infrared_active_lines": 54, "strongest_line_cm-1": null, "as_calculated_for_the_unstable_structure": {"strongest_line_cm-1": 201, "its_intensity_km_per_mol": 2891, "total_intensity_km_per_mol": 29426, "highest_polar_longitudinal_frequency_cm-1": 897, "lines": [{"frequency_cm-1": -107, "symmetry": "A″ (∥ b)", "relative_intensity": 6, "raman_active": true, "kinetic_energy": "O 67%, Ca 32%"}, {"frequency_cm-1": 15, "symmetry": "A″ (∥ b)", "relative_intensity": 32, "raman_active": true, "kinetic_energy": "O 72%, Ca 25%"}, {"frequency_cm-1": 68, "symmetry": "A″ (∥ b)", "relative_intensity": 0, "raman_active": true, "kinetic_energy": "O 87%"}, {"frequency_cm-1": 83, "symmetry": "A′ (⊥ b)", "relative_intensity": 1, "raman_active": true, "kinetic_energy": "W 54%, O 18%"}, {"frequency_cm-1": 93, "symmetry": "A″ (∥ b)", "relative_intensity": 2, "raman_active": true, "kinetic_energy": "W 50%, Ca 25%, O 19%"}, {"frequency_cm-1": 117, "symmetry": "A′ (⊥ b)", "relative_intensity": 0, "raman_active": true, "kinetic_energy": "W 69%, Fe 23%"}, {"frequency_cm-1": 124, "symmetry": "A″ (∥ b)", "relative_intensity": 12, "raman_active": true, "kinetic_energy": "Ca 41%, O 31%, Fe 18%"}, {"frequency_cm-1": 140, "symmetry": "A′ (⊥ b)", "relative_intensity": 13, "raman_active": true, "kinetic_energy": "Ca 63%, W 17%, O 17%"}, {"frequency_cm-1": 159, "symmetry": "A″ (∥ b)", "relative_intensity": 16, "raman_active": true, "kinetic_energy": "O 50%, Ca 45%"}, {"frequency_cm-1": 174, "symmetry": "A′ (⊥ b)", "relative_intensity": 8, "raman_active": true, "kinetic_energy": "Ca 48%, Fe 39%"}, {"frequency_cm-1": 189, "symmetry": "A′ (⊥ b)", "relative_intensity": 4, "raman_active": true, "kinetic_energy": "Ca 64%, W 18%"}, {"frequency_cm-1": 191, "symmetry": "A″ (∥ b)", "relative_intensity": 61, "raman_active": true, "kinetic_energy": "O 49%, Fe 24%, Ca 23%"}, {"frequency_cm-1": 197, "symmetry": "A′ (⊥ b)", "relative_intensity": 71, "raman_active": true, "kinetic_energy": "Ca 43%, O 23%, Fe 21%"}, {"frequency_cm-1": 199, "symmetry": "A′ (⊥ b)", "relative_intensity": 24, "raman_active": true, "kinetic_energy": "Ca 58%, O 31%"}, {"frequency_cm-1": 201, "symmetry": "A′ (⊥ b)", "relative_intensity": 100, "raman_active": true, "kinetic_energy": "O 37%, Ca 37%, Fe 23%"}, {"frequency_cm-1": 202, "symmetry": "A″ (∥ b)", "relative_intensity": 31, "raman_active": true, "kinetic_energy": "Ca 48%, O 34%"}, {"frequency_cm-1": 216, "symmetry": "A′ (⊥ b)", "relative_intensity": 32, "raman_active": true, "kinetic_energy": "O 43%, Fe 36%, Ca 17%"}, {"frequency_cm-1": 219, "symmetry": "A″ (∥ b)", "relative_intensity": 27, "raman_active": true, "kinetic_energy": "O 58%, Fe 31%"}, {"frequency_cm-1": 227, "symmetry": "A′ (⊥ b)", "relative_intensity": 12, "raman_active": true, "kinetic_energy": "Ca 52%, Fe 23%, O 19%"}, {"frequency_cm-1": 235, "symmetry": "A′ (⊥ b)", "relative_intensity": 57, "raman_active": true, "kinetic_energy": "Ca 59%, O 31%"}, {"frequency_cm-1": 238, "symmetry": "A″ (∥ b)", "relative_intensity": 4, "raman_active": true, "kinetic_energy": "O 88%"}, {"frequency_cm-1": 248, "symmetry": "A″ (∥ b)", "relative_intensity": 0, "raman_active": true, "kinetic_energy": "O 94%"}, {"frequency_cm-1": 252, "symmetry": "A″ (∥ b)", "relative_intensity": 12, "raman_active": true, "kinetic_energy": "O 81%, Ca 16%"}, {"frequency_cm-1": 262, "symmetry": "A′ (⊥ b)", "relative_intensity": 2, "raman_active": true, "kinetic_energy": "O 50%, Ca 24%, Fe 21%"}, {"frequency_cm-1": 269, "symmetry": "A′ (⊥ b)", "relative_intensity": 24, "raman_active": true, "kinetic_energy": "O 67%, Ca 16%"}, {"frequency_cm-1": 272, "symmetry": "A″ (∥ b)", "relative_intensity": 12, "raman_active": true, "kinetic_energy": "O 94%"}, {"frequency_cm-1": 309, "symmetry": "A′ (⊥ b)", "relative_intensity": 1, "raman_active": true, "kinetic_energy": "O 62%, Ca 16%"}, {"frequency_cm-1": 311, "symmetry": "A′ (⊥ b)", "relative_intensity": 20, "raman_active": true, "kinetic_energy": "O 62%, Fe 17%, W 15%"}, {"frequency_cm-1": 313, "symmetry": "A″ (∥ b)", "relative_intensity": 2, "raman_active": true, "kinetic_energy": "Fe 47%, W 31%, O 21%"}, {"frequency_cm-1": 325, "symmetry": "A′ (⊥ b)", "relative_intensity": 13, "raman_active": true, "kinetic_energy": "O 31%, Fe 27%, W 24%"}, {"frequency_cm-1": 329, "symmetry": "A″ (∥ b)", "relative_intensity": 1, "raman_active": true, "kinetic_energy": "O 90%"}, {"frequency_cm-1": 335, "symmetry": "A′ (⊥ b)", "relative_intensity": 13, "raman_active": true, "kinetic_energy": "O 39%, Fe 28%, W 18%"}, {"frequency_cm-1": 359, "symmetry": "A′ (⊥ b)", "relative_intensity": 41, "raman_active": true, "kinetic_energy": "O 73%"}, {"frequency_cm-1": 366, "symmetry": "A″ (∥ b)", "relative_intensity": 0, "raman_active": true, "kinetic_energy": "O 100%"}, {"frequency_cm-1": 390, "symmetry": "A″ (∥ b)", "relative_intensity": 0, "raman_active": true, "kinetic_energy": "O 51%, Fe 19%, W 17%"}, {"frequency_cm-1": 409, "symmetry": "A′ (⊥ b)", "relative_intensity": 7, "raman_active": true, "kinetic_energy": "O 85%"}, {"frequency_cm-1": 420, "symmetry": "A′ (⊥ b)", "relative_intensity": 0, "raman_active": true, "kinetic_energy": "O 82%"}, {"frequency_cm-1": 442, "symmetry": "A″ (∥ b)", "relative_intensity": 0, "raman_active": true, "kinetic_energy": "O 97%"}, {"frequency_cm-1": 455, "symmetry": "A′ (⊥ b)", "relative_intensity": 0, "raman_active": true, "kinetic_energy": "O 84%"}, {"frequency_cm-1": 462, "symmetry": "A′ (⊥ b)", "relative_intensity": 1, "raman_active": true, "kinetic_energy": "O 98%"}, {"frequency_cm-1": 479, "symmetry": "A′ (⊥ b)", "relative_intensity": 0, "raman_active": true, "kinetic_energy": "O 98%"}, {"frequency_cm-1": 493, "symmetry": "A′ (⊥ b)", "relative_intensity": 0, "raman_active": true, "kinetic_energy": "O 98%"}, {"frequency_cm-1": 520, "symmetry": "A′ (⊥ b)", "relative_intensity": 0, "raman_active": true, "kinetic_energy": "O 100%", "motion": "stretches W–O"}, {"frequency_cm-1": 560, "symmetry": "A″ (∥ b)", "relative_intensity": 0, "raman_active": true, "kinetic_energy": "O 99%", "motion": "stretches W–O"}, {"frequency_cm-1": 572, "symmetry": "A″ (∥ b)", "relative_intensity": 53, "raman_active": true, "kinetic_energy": "O 99%", "motion": "stretches W–O"}, {"frequency_cm-1": 588, "symmetry": "A′ (⊥ b)", "relative_intensity": 96, "raman_active": true, "kinetic_energy": "O 98%", "motion": "stretches W–O"}, {"frequency_cm-1": 607, "symmetry": "A″ (∥ b)", "relative_intensity": 21, "raman_active": true, "kinetic_energy": "O 98%", "motion": "stretches W–O"}, {"frequency_cm-1": 619, "symmetry": "A′ (⊥ b)", "relative_intensity": 11, "raman_active": true, "kinetic_energy": "O 96%", "motion": "stretches W–O"}, {"frequency_cm-1": 628, "symmetry": "A″ (∥ b)", "relative_intensity": 55, "raman_active": true, "kinetic_energy": "O 97%", "motion": "stretches W–O"}, {"frequency_cm-1": 631, "symmetry": "A′ (⊥ b)", "relative_intensity": 91, "raman_active": true, "kinetic_energy": "O 98%", "motion": "stretches W–O"}, {"frequency_cm-1": 672, "symmetry": "A′ (⊥ b)", "relative_intensity": 0, "raman_active": true, "kinetic_energy": "O 94%", "motion": "stretches W–O"}, {"frequency_cm-1": 807, "symmetry": "A′ (⊥ b)", "relative_intensity": 19, "raman_active": true, "kinetic_energy": "O 98%", "motion": "stretches W–O"}, {"frequency_cm-1": 869, "symmetry": "A′ (⊥ b)", "relative_intensity": 3, "raman_active": true, "kinetic_energy": "O 100%", "motion": "stretches W–O"}, {"frequency_cm-1": 893, "symmetry": "A′ (⊥ b)", "relative_intensity": 1, "raman_active": true, "kinetic_energy": "O 100%", "motion": "stretches W–O"}]}}, "structure": {"cell": {"a": 5.443, "b": 5.454, "c": 7.653, "beta": 90.16}, "sites": [["Ca", "1a", 0, 0, 0], ["Ca", "1a", 0.0213, 0, 0.4993], ["Ca", "1b", 0.5023, 0.5, 0.5037], ["Fe", "1a", 0.512, 0, 0.2527], ["Fe", "1b", 0.0151, 0.5, 0.7502], ["W", "1a", 0.5166, 0, 0.7613], ["W", "1b", 0.0151, 0.5, 0.2412], ["O", "1a", 0.4263, 0, 0.9959], ["O", "1a", 0.5966, 0, 0.5086], ["O", "1b", 0.0936, 0.5, 0.0087], ["O", "1b", 0.9277, 0.5, 0.4971], ["O", "2c", 0.2618, 0.2554, 0.3051], ["O", "2c", 0.2706, 0.242, 0.7018], ["O", "2c", 0.7675, 0.2366, 0.7911], ["O", "2c", 0.7886, 0.2424, 0.2167]], "relaxed_in": "r²SCAN+U (U = 2.5 eV on Fe and 3 eV on W)", "starting_structure": "a calculated one from the Alexandria database"}, "ground_state": {"method": "r²SCAN+U", "program": "dft", "energy_above_hull_meV_per_atom": 70, "magnetic_order": "antiferromagnetic"}, "notes_on_the_results": {"notes": ["The second strongest line, at 588 cm⁻¹, is 96% as strong as the strongest, so a small error could make them change places. No line or strength counts as a value, since the structure is unstable.", "The Born charges, as means over directions and each element's atoms, are 2.45 for Ca, 5.00 for Fe, 8.32 for W and −2.83 for O. A line's dipole needn't follow from the mean Born charges, since their principal values run from −5.34 to −1.19 for O.", "An imaginary frequency means that in r²SCAN+U the crystal would distort along that vibration. Moving the atoms along the vibration at 107i cm⁻¹ would lower the space group to P1.", "The remaining notes are on the crystal's structure and ground state.", "Learned potentials relaxed some other structures of this formula and put them higher, and DFT didn't calculate them, so one may still be lower."]}, "run_times": {"this_property": ["r²SCAN+U finite-difference Γ-point phonons with their ground state (38 atoms, 32 k-points, spin-polarised): 29 min on 16 vCPUs (AMD EPYC).", "r²SCAN+U single point with Berry-phase polarisation, 69 runs (38 atoms, 54 k-points, spin-polarised): 25 to 96 s each on 16 vCPUs, summing to 48 min.", "HSE06 single point (38 atoms, 12 k-points, spin-polarised): 54 s on 16 vCPUs (AMD EPYC).", "HSE06 DFPT permittivity and Born charges with their ground state (38 atoms, 12 k-points, further k-points of its own for the field's response, spin-polarised): 18 min on 32 vCPUs (Intel Xeon).", "Together these used 30 vCPU-hours."]}}